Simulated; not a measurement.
{"material": "I4/mmm Mn₂Au(001) on Fm-3m LaMg₃(100)", "family": "joints between two conductors", "design": {"substrate": "LaMg3", "film": "Mn2Au", "fit": 1}, "method": "One abrupt interface between two stoichiometric slabs in vacuum, at 0 K, with the film strained to the substrate. Indices are on the axes of each space group's standard setting. Each crystal was relaxed beforehand in r²SCAN+rVV10 in VASP. The learned potential PET-MAD ranked its faces and endings, and with D3 chose the arrangement, and but for magnetic metals and some other magnets set the film's thinning and inner displacements and each slab's far face, which DFT holds as they are. r²SCAN+rVV10 in our DFT code (PAW, 480 eV, dipole correction) relaxed up to 6 Å on each side of the interface, and the same atoms of each slab alone, for up to three pairs of endings. The values are those of the pair with the highest work of separation less the cost of its two cuts, which is the potential's less what the bare slabs gain in DFT.", "check_against_measurements": {"summary": "The works were compared with published values for 30 pairs. The 6 pairs of solid elements, whose values rest on estimated surface energies, were 0.27 J/m² off (root mean square), but the 24 of a metal on a carbide, nitride or boride, mostly measured as liquid drops and then raised by 28% (the median by which the solid metals' calculated surface energies exceed their liquids' measured surface tensions), were 1.3 J/m² too high on average, and their differences hardly beat predicting none (1.15 against 1.26 J/m²). The work functions of 41 faces, nearly all of elements, were 0.31 eV off, and 0.11 eV too low on average. Works between other compounds, and the distance, are unchecked. About a fifth of the library was added after this comparison: most of its magnets, ordered alloys and semimetals, every crystal of over 24 atoms, and those with Pr, Nd or a noble gas.", "properties": {"work of separation": {"bar": "missed, with an error in a change of 1.18 J/m², against a bar of 0.45 and 1.44 for predicting no change", "least_change_taken_as_resolved": "1.45 J/m²"}, "contact potential": {"bar": "missed, with an error in a change of 0.41 eV, against a bar of 0.30 and 0.82 for predicting no change", "least_change_taken_as_resolved": "0.45 eV"}}}, "warnings": ["r²SCAN often makes a magnetic metal's moments too large, as it may Mn₂Au's.", "Nothing tests how far the two crystals would react in time, or whether this interface could be grown. Other faces, endings or oxygen contents can give very different values."], "caution": "Some of these results are doubtful; see the notes after them.", "substrate": {"formula": "LaMg3", "space_group": "Fm-3m", "lattice_lengths_A": [7.47, 7.47, 7.47], "face": "(100)", "cells_in_the_ending": 1, "outer_planes_before_relaxing": "Mg₂, LaMg at 1.9 Å", "on_the_relaxed_bare_face": "each element's outermost atom lies at a depth of 0.0 Å for Mg and 2.0 Å for La", "bare_work_function_eV": 3.38}, "film": {"formula": "Mn2Au", "space_group": "I4/mmm", "lattice_lengths_A": [3.306, 3.306, 8.453], "face": "(001)", "cells_in_the_ending": 1, "outer_planes_before_relaxing": "Au, Mn at 1.4 Å, Mn at 2.8 Å", "on_the_relaxed_bare_face": "each element's outermost atom lies at a depth of 0.0 Å for Au and 1.3 Å for Mn", "space_group_note": "The group is that without the spins. The cell was relaxed in a magnetic order of lower symmetry.", "note": "The lattice lengths are the unstrained crystal's, and the bare levels the strained film's.", "bare_work_function_eV": 4.61}, "fit": "5 cells of Mn₂Au(001) on 2 of LaMg₃(100), with [120] along [001], in 55.8 Å² and 77 atoms; the film is strained by +1.0% and +1.0% in the plane and −1.1% along its normal", "values": {"work_of_separation_J_per_m2": 2.88, "shortest_distance_across_A": 2.74, "contact_potential_eV": 1.24}, "standard_errors": {}, "definitions": {"work_of_separation_J_per_m2": "The energy to part the interface into two relaxed slabs, with the film still strained.", "shortest_distance_across_A": "The shortest distance between an atom of the substrate and one of the film.", "contact_potential_eV": "The film's work function less the substrate's, on the bare faces that join."}, "search": ["the learned potential PET-MAD, with D3's dispersion, relaxed 32 placings of 4 pairs of endings, and has a work of separation of 3.00 J/m² for this one", "LaMg₃ ends, before relaxing and in one cell of its face, in Mg₂, LaMg at 1.9 Å", "Mn₂Au ends, before relaxing and in one cell of its face, in Au, Mn at 1.4 Å, Mn at 2.8 Å", "the potential has no spin, and was given V in place of Mn", "in the search, magnetic Mn₂Au kept its bulk's structure throughout"], "other_endings": ["in the same DFT with Mn₂Au ending in Mn, Mn at 1.4 Å, Au at 2.8 Å, which ranks 0.64 J/m² behind: contact potential +0.60 eV and work of separation 2.27 J/m², with a bare work function of 3.98 eV for Mn₂Au and Mn–Mg nearest across (its joined cell's furthest atom, of Mg, moved 1.28 Å; less sure, for a rearranged joined cell)", "in the same DFT with LaMg₃ ending in LaMg, Mg₂ at 1.9 Å and Mn₂Au ending in Mn, Mn at 1.4 Å, Au at 2.8 Å, which ranks 1.20 J/m² behind: contact potential +0.88 eV and work of separation 1.72 J/m², with a bare work function of 3.09 eV for LaMg₃, a bare work function of 3.98 eV for Mn₂Au and Mn–Mg nearest across (its joined cell's furthest atom, of Mg, moved 3.27 Å; less sure, for a rearranged joined cell and a slab that may have changed form)"], "bonding": "shortest distance across 2.74 Å (Au–Mg, the film's atom first); contacts within 1.17 times their covalent radii and 0.7 Å of both atoms' shortest: Au–Mg 28.7 per nm² at 2.74–2.83 Å, Mn–Mg 7.2 per nm² at 2.87 Å, Au–La 7.2 per nm² at 3.37 Å, Mn–La 1.8 per nm² at 3.91 Å", "magnetism": ["bulk Mn₂Au is antiferromagnetic, with 4.0 µB on Mn, which came lowest from 8 collinear starts in VASP's r²SCAN before it was relaxed, by 216 meV for each magnetic atom; longer and non-collinear orders weren't tried, and the real crystal's may differ", "in our DFT code's spheres, which differ from VASP's, its magnetic atoms nearest the interface have 4.0 µB on Mn, against 4.1 µB on Mn at the bare face; inside the slab they have 4.0 µB on Mn", "Mn₂Au's cells are counted as magnetic ones, and its slab's moments needn't cancel", "with spins started as in the bulk, the joined cell has −2.3 µB, and its parts −0.9"], "moments_of_the_structures_atoms_bohr_magnetons": [-0.01, -0.0, -0.01, -0.0, 0.01, -0.0, -0.0, -0.0, -0.04, -0.0, -0.01, -0.01, -0.07, -0.01, -0.01, -0.01, -0.01, -0.0, -0.0, -0.01, -0.01, -0.0, -0.0, -0.0, -0.04, 0.0, -0.01, -0.01, 0.01, -0.01, -0.01, -0.01, -4.24, 4.02, 0.0, -3.95, 3.98, -0.0, -4.0, 4.01, 0.05, -4.24, 4.02, 0.0, -3.95, 3.98, -0.0, -3.97, 4.01, 0.06, -4.24, 4.02, 0.0, -3.95, 3.98, -0.0, -4.0, 4.01, 0.05, -4.24, 4.02, 0.0, -3.95, 3.98, -0.0, -4.0, 3.99, 0.05, -4.24, 4.02, 0.0, -3.95, 3.98, -0.0, -4.0, 4.01, 0.05], "structure": {"cell_A": [[5.282, 5.282, 0.0], [-5.282, 5.282, 0.0], [0.0, 0.0, 40.32]], "symbols": "La Mg Mg Mg La Mg Mg Mg La Mg Mg Mg La Mg Mg Mg La Mg Mg Mg La Mg Mg Mg La Mg Mg Mg La Mg Mg Mg Mn Mn Au Mn Mn Au Mn Mn Au Mn Mn Au Mn Mn Au Mn Mn Au Mn Mn Au Mn Mn Au Mn Mn Au Mn Mn Au Mn Mn Au Mn Mn Au Mn Mn Au Mn Mn Au Mn Mn Au", "substrate_atoms": 32, "positions_from_the_learned_potential_A": [[-5.28, 5.28, 7.18], [2.64, 2.64, 7.45], [-2.63, 5.28, 9.11], [-0.0, 2.64, 9.11], [2.64, 2.64, 10.98], [-5.28, 5.28, 10.93], [0.0, 2.64, 12.78], [-2.64, 5.28, 12.78], [0.0, 0.0, 14.65], [2.64, 2.64, 14.65], [-2.65, 5.61, 16.66], [0.34, 2.65, 16.66], [-2.63, 7.92, 19.51], [0.0, 10.56, 18.1], [-0.51, 3.67, 20.5], [-3.65, 4.76, 20.5], [0.01, 5.28, 7.18], [2.64, 7.92, 7.45], [2.65, 5.28, 9.11], [-0.0, 7.92, 9.11], [2.64, 7.92, 10.98], [0.0, 5.28, 10.93], [0.0, 7.92, 12.78], [2.64, 5.28, 12.78], [0.0, 5.28, 14.65], [2.64, 7.92, 14.65], [2.66, 4.95, 16.66], [-0.32, 7.91, 16.65], [-2.64, 2.65, 18.08], [0.0, 5.29, 18.09], [0.53, 6.9, 20.5], [3.67, 5.81, 20.5], [-0.52, 8.98, 33.14], [0.54, 6.87, 31.78], [-0.52, 8.98, 30.37], [0.54, 6.87, 28.96], [1.6, 4.76, 27.6], [0.54, 6.87, 26.19], [-0.52, 8.98, 24.79], [0.54, 6.87, 23.43], [-0.52, 8.98, 22.02], [-2.63, 2.64, 33.14], [3.71, 5.81, 31.78], [-2.63, 2.64, 30.37], [3.71, 5.81, 28.96], [-0.52, 8.98, 27.6], [3.71, 5.81, 26.19], [-2.63, 2.64, 24.79], [3.71, 5.81, 23.43], [-2.63, 2.64, 22.02], [-1.57, 5.81, 33.14], [-0.52, 3.7, 31.78], [-1.57, 5.81, 30.37], [-0.52, 3.7, 28.96], [0.54, 1.59, 27.6], [-0.52, 3.7, 26.19], [-1.57, 5.81, 24.79], [-0.52, 3.7, 23.43], [-1.57, 5.81, 22.02], [1.6, 4.76, 33.14], [-2.63, 7.92, 31.78], [1.6, 4.76, 30.37], [-2.63, 7.92, 28.96], [-1.57, 5.81, 27.6], [-2.63, 7.92, 26.19], [1.6, 4.76, 24.79], [-2.63, 7.92, 23.43], [1.6, 4.76, 22.02], [0.54, 1.59, 33.14], [-3.69, 4.76, 31.78], [0.54, 1.59, 30.37], [-3.69, 4.76, 28.96], [-2.63, 2.64, 27.6], [-3.69, 4.76, 26.19], [0.54, 1.59, 24.79], [-3.69, 4.76, 23.43], [0.54, 1.59, 22.02]], "relaxed_positions_A": [[-5.28, 5.28, 7.18], [2.64, 2.64, 7.45], [-2.63, 5.28, 9.11], [-0.0, 2.64, 9.11], [2.64, 2.64, 10.98], [-5.28, 5.28, 10.93], [0.0, 2.64, 12.78], [-2.64, 5.28, 12.78], [0.0, 0.0, 14.65], [2.64, 2.64, 14.65], [-2.65, 5.62, 16.66], [0.34, 2.66, 16.67], [-2.63, 7.92, 19.52], [0.0, 10.56, 18.11], [-0.54, 3.7, 20.56], [-3.69, 4.73, 20.56], [0.01, 5.28, 7.18], [2.64, 7.92, 7.45], [2.65, 5.28, 9.11], [-0.0, 7.92, 9.11], [2.64, 7.92, 10.98], [0.0, 5.28, 10.93], [0.0, 7.92, 12.78], [2.64, 5.28, 12.78], [0.0, 5.28, 14.65], [2.64, 7.92, 14.65], [2.66, 4.95, 16.66], [-0.33, 7.91, 16.66], [-2.64, 2.64, 18.12], [0.0, 5.28, 18.11], [0.56, 6.86, 20.56], [3.71, 5.84, 20.56], [-0.52, 8.98, 33.15], [0.54, 6.87, 31.79], [-0.52, 8.98, 30.38], [0.54, 6.87, 28.97], [1.59, 4.76, 27.61], [0.54, 6.87, 26.21], [-0.51, 8.98, 24.81], [0.55, 6.85, 23.43], [-0.59, 8.94, 22.0], [-2.63, 2.64, 33.15], [3.71, 5.81, 31.79], [-2.63, 2.64, 30.38], [3.71, 5.81, 28.97], [-0.52, 8.98, 27.61], [3.71, 5.81, 26.21], [-2.63, 2.64, 24.8], [3.72, 5.82, 23.43], [-2.63, 2.64, 21.98], [-1.57, 5.81, 33.15], [-0.52, 3.7, 31.79], [-1.57, 5.81, 30.38], [-0.52, 3.7, 28.97], [0.54, 1.59, 27.61], [-0.52, 3.7, 26.21], [-1.58, 5.81, 24.81], [-0.53, 3.71, 23.43], [-1.61, 5.89, 22.0], [1.59, 4.76, 33.15], [-2.63, 7.92, 31.79], [1.59, 4.76, 30.38], [-2.63, 7.92, 28.97], [-1.57, 5.81, 27.61], [-2.63, 7.92, 26.2], [1.59, 4.76, 24.81], [-2.63, 7.92, 23.42], [1.63, 4.68, 22.0], [0.54, 1.59, 33.15], [-3.69, 4.76, 31.79], [0.54, 1.59, 30.38], [-3.69, 4.76, 28.97], [-2.63, 2.64, 27.61], [-3.69, 4.75, 26.21], [0.53, 1.59, 24.81], [-3.7, 4.75, 23.43], [0.61, 1.62, 22.0]], "largest_force_eV_per_A": 0.029}, "notes_on_the_results": {"warnings": ["The joined cell has rearranged, moving an atom of Mg in LaMg₃ by 1.2 Å, and another search could end elsewhere.", "In the joined cell, through much of the slab of LaMg₃, some distances between neighbours have changed by about 0.3 Å beyond any strain, so it may no longer have the structure that is named."]}, "run_times": ["structure search with the learned potential PET-MAD and D3 (77 atoms): 135 s on 16 vCPUs (Intel Xeon).", "r²SCAN+rVV10 relaxation of a slab in our DFT code, 8 runs (32 to 77 atoms): 33 to 1,666 s each on 16 vCPUs (AMD EPYC, Intel Xeon).", "r²SCAN+rVV10 single point of a slab in our DFT code, 7 runs (32 to 77 atoms): 15 to 1,041 s each on 16 vCPUs (AMD EPYC, Intel Xeon)."]}